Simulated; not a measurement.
{"reaction": "V(tBu)Cl3 → VCl3 + tBu", "what": "Loss of tBu from (tert-butyl)trichlorovanadium as a radical, in the gas", "ligands": {"tBu": "tert-butyl"}, "about": "Each species is calculated as one uncharged molecule in vacuum, in its lowest form found, whatever its form in a real solid, liquid or vapour. Molecules are chosen to fill series, and some have never been made.", "series": ["Loss of tBu from M(tBu)Cl3 as a radical, in the gas", "Loss of X from VCl3X as a radical, in the gas"], "method": {"program": "The DFT code, in Gaussian basis sets, with all electrons and scalar relativity (X2C).", "structures": "Shapes, conformers and spins were searched with the learned potential OrbMol-v2. The lowest few of each spin were then relaxed in PBE0-D3(BJ), which also gave the harmonic vibrations. That used x2c-TZVPPall on C and H, and the energies' basis on other atoms.", "energies": "Single points on those structures, each with a search for lower electronic states, in x2c-TZVPPall (quadruple zeta from K on) with added diffuse functions, and with no counterpoise correction. Open shells are unrestricted, and so is a singlet where that lowers it. Each species has the spin that is lowest in ωB97M-V, which is the main method. ωB97M(2) is a double hybrid. Its second-order term can fail badly for a partly filled d shell, above all in the first row.", "CCSD(T)": "On restricted Hartree–Fock orbitals, in x2c-TZVPPall, plus MP2's change on going to x2c-QZVPPall with added diffuse functions. Hf to Hg instead have cc-pwCVTZ-PP and cc-pwCVQZ-PP, with core potentials. The valence is correlated, with any shells just under it, and the rest is frozen. It isn't extrapolated to a complete basis. Where CCSD(T)'s reference wasn't Hartree–Fock's lowest determinant, both runs of MP2 kept that reference, by maximum overlap. ", "thermal_terms": "An ideal gas at 1 bar, of rigid rotors with PBE0-D3(BJ)'s unscaled harmonic vibrations. The entropy of modes under about 100 cm⁻¹ is damped by Grimme's formula. Only one conformer counts, so entropies and free energies of floppy molecules are rough. All the methods share these terms, and the spin–orbit shift.", "charges_and_bond_orders": "Intrinsic charges and spin populations come from the DFT code's own form of intrinsic atomic orbitals, and bond orders are Wiberg–Mayer indices in similar orbitals.", "spin_orbit_coupling": "Only degenerate radicals' first-order lowering is counted, from their PBE0 orbitals, or for a free atom from the DFT code's built-in PBE atom."}, "check_against_measurements": "On 30 measured transition metals' bond enthalpies (nearly all to F, Cl or methyl, and none of them to Zr or Hf), ωB97M-V is off by a mean of 18 kJ/mol (4.8%), and passes the marks that were set beforehand. Its changes between like molecules are 23% off, and 47 of the 49 clear ones have the right sign. The other methods' mean errors are PBE0-D3(BJ) 3.7%, r²SCAN-D4 6.2%, ωB97M(2) 5.3%, CCSD(T) 3.8% on 25. CCSD(T)'s leaves out 1 case with a free Cu atom or opposed spins, withheld by a rule made after this check showed that such values can be far off.", "check_of_the_search": "Of 139 random reactions that were searched again, with 2.5 times the effort and other random starts, 0 of 263 species and 2 of 32 saddles came out over 4 kJ/mol lower. The largest fall in a barrier was 41 kJ/mol (13%). The reaction enthalpies moved by a mean of 0.1 kJ/mol (0.04%). That leaves out 1 whose repeat hadn't ended.", "doubts": ["Some of these results are doubtful; see the notes after them."], "products_less_reactants": {"enthalpy_at_298_K_kJ_per_mol": {"ωB97M-V": 150.6, "PBE0-D3(BJ)": 149.0, "r²SCAN-D4": 166.7, "ωB97M(2)": 185.7, "CCSD(T)": 185.7}, "agreement": "The 5 values agree on its sign. They span 37 kJ/mol, or 24% of ωB97M-V's.", "its_parts_kJ_per_mol": {"ωB97M-V electronic energy": 159.9, "spin–orbit shift": -1.0, "PBE0-D3(BJ) zero-point energy": -11.1, "heating to 298 K": 2.7}, "PBE0-D3(BJ)_entropy_at_298_K_J_per_mol_K": 193, "ωB97M-V_Gibbs_energy_at_1_bar_kJ_per_mol": {"298 K": 93, "500 K": 54, "700 K": 16}, "D3(BJ)_dispersion's_part_of_PBE0's_value_kJ_per_mol": 25.8}, "the_broken_bond_in_PBE0-D3(BJ)": {"ligand": "tBu", "distances_Å": {"V–C": 1.986}, "bond_order": 0.81, "relaxed_force_constant_N_per_m": 198, "ligand's_intrinsic_charge_e": 0.01, "ligand's_Bader_charge_e": -0.08, "electronic_energy_to_part_the_unrelaxed_fragments_kJ_per_mol": 209, "their_relaxation_afterwards_kJ_per_mol": {"the rest": -27, "the ligand": -23}}, "ceilings_on_the_rate": {"method": "A rough ceiling, as no path was searched: the equilibrium constant, times the rate at which the two products would rejoin if every collision of hard spheres 5 Å across did so, and at most kT/h. A barrier to rejoining, a change of spin or the need to line up makes the real rate lower, perhaps by powers of ten. It's the forward rate alone, in the high-pressure limit, so a small molecule at a reactor's pressure can be far slower, and a surface far faster. The rates aren't checked against measurements, and an error of 10 kJ/mol changes one 8-fold at 300 °C. The methods share their entropies, whose error can be tenfold too, and isn't in the spread.", "200 °C": {"log10_of_the_rate_per_s": {"ωB97M-V": 3.3, "PBE0-D3(BJ)": 3.4, "r²SCAN-D4": 1.5, "ωB97M(2)": -0.6, "CCSD(T)": -0.6}, "spread_across_methods_in_powers_of_ten": 4.1, "in_ωB97M-V": {"set_by": "the products' parting", "ΔH_kJ_per_mol": 149, "log10_of_the_prefactor_of_exp(−ΔH/RT)_per_s": 19.7}}, "300 °C": {"log10_of_the_rate_per_s": {"ωB97M-V": 6.1, "PBE0-D3(BJ)": 6.3, "r²SCAN-D4": 4.6, "ωB97M(2)": 2.9, "CCSD(T)": 2.9}, "spread_across_methods_in_powers_of_ten": 3.3, "in_ωB97M-V": {"set_by": "the products' parting", "ΔH_kJ_per_mol": 147, "log10_of_the_prefactor_of_exp(−ΔH/RT)_per_s": 19.5}}, "400 °C": {"log10_of_the_rate_per_s": {"ωB97M-V": 8.1, "PBE0-D3(BJ)": 8.2, "r²SCAN-D4": 6.8, "ωB97M(2)": 5.4, "CCSD(T)": 5.4}, "spread_across_methods_in_powers_of_ten": 2.8, "in_ωB97M-V": {"set_by": "the products' parting", "ΔH_kJ_per_mol": 146, "log10_of_the_prefactor_of_exp(−ΔH/RT)_per_s": 19.4}}}, "species": [{"species": "V(tBu)Cl3", "name": "(tert-butyl)trichlorovanadium", "formula": "C4H9Cl3V", "spin": "doublet", "⟨S²⟩_in_ωB97M-V": 0.78, "starts_relaxed": {"by the learned potential": 16, "by DFT, until clearly higher": 1}, "in_PBE0-D3(BJ)": {"bonds_to_the_centre": [{"ligand": "tBu", "count": 1, "distances_Å": {"V–C": 1.986}, "bond_order": 0.81, "relaxed_force_constant_N_per_m": 198, "ligand's_intrinsic_charge_e": 0.01}, {"ligand": "Cl", "count": 2, "distances_Å": {"V–Cl": 2.176}, "bond_order": 0.9, "relaxed_force_constant_N_per_m": 222, "ligand's_intrinsic_charge_e": -0.4}, {"ligand": "Cl", "count": 1, "distances_Å": {"V–Cl": 2.159}, "bond_order": 0.94, "relaxed_force_constant_N_per_m": 232, "ligand's_intrinsic_charge_e": -0.37}], "angles_degrees": {"C–V–Cl": [95, 114], "Cl–V–Cl": [110, 113]}, "centre's_charge_e": {"intrinsic": 1.17, "Bader": 1.76}, "centre's_intrinsic_spin_population": 1.13, "dipole_moment_D": 4.5, "highest_filled_level_eV": -7.36, "orbital_gap_eV": 3.84, "zero_point_energy_kJ_per_mol": 326.9, "entropy_at_298_K_J_per_mol_K": 462, "strongest_harmonic_infrared_bands_[cm⁻¹,km/mol]": [[374, 24], [388, 32], [471, 229], [1155, 46], [3022, 54]], "atoms_Å": "V 0.000 0.000 0.000; C 0.461 -1.988 -2.090; C -0.089 -0.595 -1.893; C 0.910 0.520 -2.159; C -1.448 -0.381 -2.516; H -0.255 -2.737 -1.753; H 1.399 -2.144 -1.555; H 0.654 -2.159 -3.156; H 1.232 1.092 -1.255; H 0.495 1.289 -2.809; H 1.850 0.133 -2.552; H -1.367 -0.452 -3.607; H -2.151 -1.142 -2.179; H -1.863 0.600 -2.279; Cl -0.789 2.001 0.324; Cl -1.410 -1.462 0.731; Cl 1.938 -0.321 0.936"}}, {"species": "VCl3", "name": "vanadium trichloride", "formula": "Cl3V", "spin": "triplet", "⟨S²⟩_in_ωB97M-V": 2.016, "spins_tried": ["singlet", "triplet"], "electronic_energies_of_other_low_spins_over_this_one_kJ_per_mol": {"broken-symmetry singlet (a mixture of spins, with ⟨S²⟩ = 0.93 in ωB97M-V)": {"ωB97M-V": 37.4, "PBE0-D3(BJ)": 37.2, "r²SCAN-D4": 33.5, "ωB97M(2)": 37.1}}, "starts_relaxed": {"by the learned potential": 22, "by DFT, until clearly higher": 10}, "in_PBE0-D3(BJ)": {"bonds_to_the_centre": [{"ligand": "Cl", "count": 1, "distances_Å": {"V–Cl": 2.143}, "bond_order": 0.99, "relaxed_force_constant_N_per_m": 260, "ligand's_intrinsic_charge_e": -0.38}, {"ligand": "Cl", "count": 2, "distances_Å": {"V–Cl": 2.154}, "bond_order": 0.94, "relaxed_force_constant_N_per_m": 244, "ligand's_intrinsic_charge_e": -0.4}], "angles_degrees": {"Cl–V–Cl": [114, 123]}, "centre's_charge_e": {"intrinsic": 1.19, "Bader": 1.69}, "centre's_intrinsic_spin_population": 2.1, "dipole_moment_D": 0.61, "highest_filled_level_eV": -7.94, "orbital_gap_eV": 3.92, "zero_point_energy_kJ_per_mol": 9.8, "entropy_at_298_K_J_per_mol_K": 342, "strongest_harmonic_infrared_bands_[cm⁻¹,km/mol]": [[457, 253], [515, 155]], "atoms_Å": "V 0.000 0.000 0.000; Cl -0.416 1.037 -1.829; Cl -1.446 -0.212 1.583; Cl 1.902 -0.922 0.418"}}, {"species": "tBu", "name": "tert-butyl radical", "formula": "C4H9", "smiles": "C[C](C)C", "spin": "doublet", "⟨S²⟩_in_ωB97M-V": 0.754}], "notes_on_the_results": {"doubts": ["ωB97M-V's reaction energy is 35 kJ/mol below CCSD(T)'s 195 (both electronic), so the main value is unsure.", "The DFT code warned of VCl3 in CCSD(T) (reference not lowest), so that method's value is less sure."]}, "run_times": ["search over shapes, conformers and spins, with the learned potential OrbMol-v2, 3 runs (4 to 17 atoms): 9 to 34 s each on 4 vCPUs (AMD EPYC).", "PBE0-D3(BJ) relaxations and vibrations, in the DFT code (17 atoms): 889 s on 8 vCPUs (AMD EPYC).", "single points in four functionals, with PBE0's charges and bond orders, in the DFT code (17 atoms): 394 s on 8 vCPUs (AMD EPYC).", "PBE0-D3(BJ) relaxations and vibrations, in the DFT code, 2 runs (4 to 13 atoms): 42 to 1,504 s each on 4 vCPUs (AMD EPYC).", "single points in four functionals, with PBE0's charges and bond orders, in the DFT code, 3 runs (4 to 13 atoms): 39 to 135 s each on 4 vCPUs (AMD EPYC).", "CCSD(T) in a triple-zeta basis, and MP2 in a quadruple-zeta one, in the DFT code (17 atoms): 100 s on one H200.", "CCSD(T) in a triple-zeta basis, and MP2 in a quadruple-zeta one, in the DFT code, 3 runs (4 to 13 atoms): 83 to 175 s each on 8 vCPUs (AMD EPYC).", "PBE0-D3(BJ) single points of the two unrelaxed fragments, in the DFT code (4 atoms): 19 s on 4 vCPUs (AMD EPYC)."]}